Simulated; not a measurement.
{"formula": "Ti4C2BiS", "space_group": "P-6m2", "property": "plasma frequency and Fermi velocity", "method": {"name": "r²SCAN", "program": "The DFT code and BoltzTraP2 26.3.1", "known_error": "In our tests on 28 metals, its plasma frequencies missed the measured ones by 13% in the median and were mostly too high, most of all in the magnets Fe and FeSn, at 1.7 and 2.6 times the measured."}, "notes": ["BoltzTraP2 interpolated the bands from 176 irreducible k-points. The sums over the Fermi surface are at 300 K, without spin–orbit coupling. The plasma frequency is Drude's, unscreened. All electrons are taken to have one mean free path λ, which isn't calculated. Correlations that make electrons heavier are left out."], "values": {"plasma_frequency_eV": 4.1, "rms_fermi_velocity_1e5_m_per_s": 4.58, "resistivity_times_mean_free_path_1e-16_ohm_m2": 15.6, "lowest_plasma_frequency_eV": 2.35, "highest_plasma_frequency_eV": 4.74, "resistivity_times_mean_free_path_along_best_axis_1e-16_ohm_m2": 11.8, "resistivity_times_mean_free_path_along_worst_axis_1e-16_ohm_m2": 45.6}, "structure": {"cell": {"a": 3.241, "c": 12.457}, "sites": [["Ti", "2g", 0, 0, 0.3645], ["Ti", "2h", "1/3", "2/3", 0.1913], ["C", "2i", "2/3", "1/3", 0.2746], ["Bi", "1a", 0, 0, 0], ["S", "1d", "1/3", "2/3", 0.5]], "relaxed_in": "r²SCAN", "starting_structure": "a calculated one from the Open Quantum Materials Database"}, "ground_state": {"method": "r²SCAN", "program": "dft", "energy_above_hull_meV_per_atom": 35, "magnetic_order": "none"}, "notes_on_the_results": {"notes": ["The plasma frequency is 4.74 eV in the ab plane and 2.35 along c, with a root mean square of 4.10. On their own k-mesh, these sums have 0.44 states per eV and atom at the Fermi level.", "The resistivity times λ is 11.8 × 10⁻¹⁶ Ω m² in the ab plane and 45.6 along c, with a harmonic mean of 15.6."]}, "run_times": {"this_property": ["r²SCAN single point with band energies, 2 runs (8 atoms, 576 k-points): 19 s (bands at 72 k-points) and 29 s (bands at 176 k-points) on 4 vCPUs (AMD EPYC).", "r²SCAN single point with band energies (8 atoms, 576 k-points, bands at 320 k-points): 14 s on 16 vCPUs (AMD EPYC).", "BoltzTraP2, band interpolation and Boltzmann transport, 2 runs (8 atoms, 6 bands): 5 s (72 irreducible k-points) and 6 s (176 irreducible k-points) on 4 vCPUs (AMD EPYC).", "Together these used 7.7 vCPU-minutes."]}}